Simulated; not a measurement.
{"material": "amorphous Sc₀.₇Al₀.₃O₁.₂₉N₀.₁₄ on GaN", "family": "amorphous insulators on GaN and silicon carbide", "design": {"channel": "GaN", "host": "Sc", "guest": "Al", "share": 0.3, "nitrogen": 0.1}, "what": "one periodic stack of amorphous Sc₀.₇Al₀.₃O₁.₂₉N₀.₁₄ and GaN(0001), with two interfaces", "formula": "Al15Ga120Sc35H18N128O72", "method": "Quenched from the melt with the learned potential PET-MAD, and partly relaxed in r²SCAN with the channel's inner planes held. The barriers use this stack's line-up, HSE06 edges for the channel, and dielectric-dependent PBE0 edges for the vibrating glass. The channel is two mirrored halves, whose backs are capped with hydrogen and face each other across a gap.", "check_against_measurements": {"summary": "Barriers for holes were compared with 18 photoemission values from three groups, mostly of simple oxides on GaN. A change of insulator within one group's values was 0.63 eV off, against 1.03 eV for predicting no change, but among the metal oxides alone it was hardly better than predicting no change. Barriers for electrons failed the same check (1.6 eV off, no better than no change), and oxynitrides, the interface's own dipole and the other properties are unchecked.", "properties": {"barrier for holes": {"bar": "missed, with an error in a change of 0.63 eV, where 0.5 was allowed and predicting no change gives 1.03", "least_change_taken_as_resolved": "0.65 eV"}}, "failed": {"barrier for electrons": "an error in a change of 1.63 eV, against a bar of 0.50 and 1.60 for predicting no change"}}, "known_limit": "Against 12 measured cases on GaN and SiC, ten of this method's conduction edges were within about 0.8 eV, as often high as low. MgO's was about 3 eV too low, and that of an oxide of Al and Ti 1.5 eV too high. So a change in the barrier for electrons between insulators was no better than predicting none.", "caveats": ["By our own rule, a cell is partly crystallised if its cations' strongest Bragg peak is over half a perfect crystal's. Glassy ones have 0.15 to 0.4 of it, and some lie between.", "The hybrid's gaps of these glasses can miss those of real films by about 2 eV either way. Silica's is 9.9 eV against a measured 8.9 (Afanas'ev and Stesmans, 2000), and MgO's barriers on GaN are 2.3 eV for holes and 0.1 for electrons, against a measured 1.2 and 2.8 (Supardan and colleagues, 2019)."], "quench_ps": 14.1, "partly_crystallised": false, "strongest_bragg_peak_of_the_cations": 0.181, "barriers_ev": {"electrons": 1.892, "holes": 0.23}, "r2scan_gap_at_one_k_point_ev": 1.462, "largest_force_left_ev_angstrom": 0.085, "structure_from_learned_potential": {"lattice_angstrom": [[9.567, 5.524, 0.0], [-9.567, 5.524, 0.0], [0.0, 0.0, 46.633]], "sites_fractional": [["Ga", 0.9993, 0.496, 0.6015], ["Ga", 0.168, 0.831, 0.6012], ["Ga", 0.9997, 0.9968, 0.6029], ["Ga", 0.1628, 0.3279, 0.6009], ["Ga", 0.336, 0.6675, 0.6002], ["Ga", 0.3321, 0.1621, 0.6006], ["Ga", 0.501, 0.4961, 0.6013], ["Ga", 0.6679, 0.8288, 0.602], ["Ga", 0.5009, 0.9965, 0.6004], ["Ga", 0.6697, 0.3314, 0.6006], ["Ga", 0.8358, 0.6646, 0.604], ["Ga", 0.8339, 0.1646, 0.6016], ["N", 0.1661, 0.6635, 0.5879], ["N", 0.3338, 0.9965, 0.5874], ["N", 0.165, 0.1624, 0.588], ["N", 0.3329, 0.4961, 0.5882], ["N", 0.5038, 0.8307, 0.5869], ["N", 0.5007, 0.3296, 0.5878], ["N", 0.6684, 0.6624, 0.5888], ["N", 0.8348, 0.9981, 0.5884], ["N", 0.6679, 0.1643, 0.5876], ["N", 0.8341, 0.5001, 0.5879], ["N", 0.0007, 0.8318, 0.5885], ["N", 0.9985, 0.3304, 0.5875], ["Ga", 0.1663, 0.6662, 0.5459], ["Ga", 0.3333, 0.9993, 0.5457], ["Ga", 0.1659, 0.1657, 0.546], ["Ga", 0.3333, 0.4994, 0.5461], ["Ga", 0.501, 0.833, 0.5455], ["Ga", 0.5003, 0.333, 0.5459], ["Ga", 0.6674, 0.6663, 0.5465], ["Ga", 0.8338, 0.9999, 0.5463], ["Ga", 0.6671, 0.1664, 0.5458], ["Ga", 0.8336, 0.5007, 0.5462], ["Ga", 0.9998, 0.8332, 0.5465], ["Ga", 0.9996, 0.333, 0.5458], ["N", 0.0, 0.5, 0.5323], ["N", 0.1667, 0.8333, 0.5323], ["N", 0.0, 0.0, 0.5323], ["N", 0.1667, 0.3333, 0.5323], ["N", 0.3333, 0.6667, 0.5323], ["N", 0.3333, 0.1667, 0.5323], ["N", 0.5, 0.5, 0.5323], ["N", 0.6667, 0.8333, 0.5323], ["N", 0.5, 0.0, 0.5323], ["N", 0.6667, 0.3333, 0.5323], ["N", 0.8333, 0.6667, 0.5323], ["N", 0.8333, 0.1667, 0.5323], ["Ga", 0.0, 0.5, 0.4903], ["Ga", 0.1667, 0.8333, 0.4903], ["Ga", 0.0, 0.0, 0.4903], ["Ga", 0.1667, 0.3333, 0.4903], ["Ga", 0.3333, 0.6667, 0.4903], ["Ga", 0.3333, 0.1667, 0.4903], ["Ga", 0.5, 0.5, 0.4903], ["Ga", 0.6667, 0.8333, 0.4903], ["Ga", 0.5, 0.0, 0.4903], ["Ga", 0.6667, 0.3333, 0.4903], ["Ga", 0.8333, 0.6667, 0.4903], ["Ga", 0.8333, 0.1667, 0.4903], ["N", 0.1667, 0.6667, 0.4766], ["N", 0.3333, 1.0, 0.4766], ["N", 0.1667, 0.1667, 0.4766], ["N", 0.3333, 0.5, 0.4766], ["N", 0.5, 0.8333, 0.4766], ["N", 0.5, 0.3333, 0.4766], ["N", 0.6667, 0.6667, 0.4766], ["N", 0.8333, 1.0, 0.4766], ["N", 0.6667, 0.1667, 0.4766], ["N", 0.8333, 0.5, 0.4766], ["N", 0.0, 0.8333, 0.4766], ["N", 1.0, 0.3333, 0.4766], ["Ga", 0.1667, 0.6667, 0.4346], ["Ga", 0.3333, 1.0, 0.4346], ["Ga", 0.1667, 0.1667, 0.4346], ["Ga", 0.3333, 0.5, 0.4346], ["Ga", 0.5, 0.8333, 0.4346], ["Ga", 0.5, 0.3333, 0.4346], ["Ga", 0.6667, 0.6667, 0.4346], ["Ga", 0.8333, 1.0, 0.4346], ["Ga", 0.6667, 0.1667, 0.4346], ["Ga", 0.8333, 0.5, 0.4346], ["Ga", 0.0, 0.8333, 0.4346], ["Ga", 1.0, 0.3333, 0.4346], ["N", 0.0, 0.5, 0.4209], ["N", 0.1667, 0.8333, 0.4209], ["N", 0.0, 0.0, 0.4209], ["N", 0.1667, 0.3333, 0.4209], ["N", 0.3333, 0.6667, 0.4209], ["N", 0.3333, 0.1667, 0.4209], ["N", 0.5, 0.5, 0.4209], ["N", 0.6667, 0.8333, 0.4209], ["N", 0.5, 0.0, 0.4209], ["N", 0.6667, 0.3333, 0.4209], ["N", 0.8333, 0.6667, 0.4209], ["N", 0.8333, 0.1667, 0.4209], ["Ga", 0.0, 0.5, 0.3789], ["Ga", 0.1667, 0.8333, 0.3789], ["Ga", 0.0, 0.0, 0.3789], ["Ga", 0.1667, 0.3333, 0.3789], ["Ga", 0.3333, 0.6667, 0.3789], ["Ga", 0.3333, 0.1667, 0.3789], ["Ga", 0.5, 0.5, 0.3789], ["Ga", 0.6667, 0.8333, 0.3789], ["Ga", 0.5, 0.0, 0.3789], ["Ga", 0.6667, 0.3333, 0.3789], ["Ga", 0.8333, 0.6667, 0.3789], ["Ga", 0.8333, 0.1667, 0.3789], ["N", 0.1667, 0.6667, 0.3652], ["N", 0.3333, 1.0, 0.3652], ["N", 0.1667, 0.1667, 0.3652], ["N", 0.3333, 0.5, 0.3652], ["N", 0.5, 0.8333, 0.3652], ["N", 0.5, 0.3333, 0.3652], ["N", 0.6667, 0.6667, 0.3652], ["N", 0.8333, 1.0, 0.3652], ["N", 0.6667, 0.1667, 0.3652], ["N", 0.8333, 0.5, 0.3652], ["N", 0.0, 0.8333, 0.3652], ["N", 1.0, 0.3333, 0.3652], ["H", 0.3333, 1.0, 0.3433], ["H", 0.1667, 0.1667, 0.3433], ["H", 0.3333, 0.5, 0.3433], ["H", 0.5, 0.8333, 0.3433], ["H", 0.6667, 0.6667, 0.3433], ["H", 0.6667, 0.1667, 0.3433], ["H", 0.8333, 0.5, 0.3433], ["H", 0.0, 0.8333, 0.3433], ["H", 1.0, 0.3333, 0.3433], ["Ga", 0.0004, 0.5045, 0.9995], ["Ga", 0.1621, 0.8313, 0.9993], ["Ga", 0.0015, 0.0024, 0.0006], ["Ga", 0.1688, 0.3366, 0.0006], ["Ga", 0.3317, 0.6708, 0.0003], ["Ga", 0.3318, 0.1676, 0.9981], ["Ga", 0.4979, 0.5011, 0.0014], ["Ga", 0.6673, 0.8378, 0.0012], ["Ga", 0.4995, 0.0021, 0.0073], ["Ga", 0.6673, 0.3449, 0.9986], ["Ga", 0.8311, 0.6695, 0.0013], ["Ga", 0.8329, 0.1671, 0.9989], ["N", 0.166, 0.6693, 0.0143], ["N", 0.3308, 0.0012, 0.0128], ["N", 0.168, 0.1685, 0.0139], ["N", 0.3328, 0.5044, 0.0138], ["N", 0.4997, 0.8359, 0.015], ["N", 0.4967, 0.3319, 0.0136], ["N", 0.6621, 0.6684, 0.0147], ["N", 0.8352, 0.0039, 0.0142], ["N", 0.6669, 0.1731, 0.0121], ["N", 0.8344, 0.5039, 0.0143], ["N", 0.9995, 0.8353, 0.0141], ["N", 0.9995, 0.335, 0.0127], ["Ga", 0.1663, 0.6668, 0.0557], ["Ga", 0.3309, 0.0002, 0.0561], ["Ga", 0.167, 0.1669, 0.0556], ["Ga", 0.3333, 0.5005, 0.0558], ["Ga", 0.4998, 0.8318, 0.0569], ["Ga", 0.4995, 0.3326, 0.0554], ["Ga", 0.6662, 0.6666, 0.0562], ["Ga", 0.8342, 0.0007, 0.0558], ["Ga", 0.669, 0.1698, 0.0559], ["Ga", 0.834, 0.5007, 0.0557], ["Ga", 0.9998, 0.8335, 0.0558], ["Ga", 0.0004, 0.334, 0.0551], ["N", 0.0, 0.5, 0.0694], ["N", 0.1667, 0.8333, 0.0694], ["N", 0.0, 0.0, 0.0694], ["N", 0.1667, 0.3333, 0.0694], ["N", 0.3333, 0.6667, 0.0694], ["N", 0.3333, 0.1667, 0.0694], ["N", 0.5, 0.5, 0.0694], ["N", 0.6667, 0.8333, 0.0694], ["N", 0.5, 0.0, 0.0694], ["N", 0.6667, 0.3333, 0.0694], ["N", 0.8333, 0.6667, 0.0694], ["N", 0.8333, 0.1667, 0.0694], ["Ga", 0.0, 0.5, 0.1114], ["Ga", 0.1667, 0.8333, 0.1114], ["Ga", 0.0, 0.0, 0.1114], ["Ga", 0.1667, 0.3333, 0.1114], ["Ga", 0.3333, 0.6667, 0.1114], ["Ga", 0.3333, 0.1667, 0.1114], ["Ga", 0.5, 0.5, 0.1114], ["Ga", 0.6667, 0.8333, 0.1114], ["Ga", 0.5, 0.0, 0.1114], ["Ga", 0.6667, 0.3333, 0.1114], ["Ga", 0.8333, 0.6667, 0.1114], ["Ga", 0.8333, 0.1667, 0.1114], ["N", 0.1667, 0.6667, 0.1251], ["N", 0.3333, 1.0, 0.1251], ["N", 0.1667, 0.1667, 0.1251], ["N", 0.3333, 0.5, 0.1251], ["N", 0.5, 0.8333, 0.1251], ["N", 0.5, 0.3333, 0.1251], ["N", 0.6667, 0.6667, 0.1251], ["N", 0.8333, 1.0, 0.1251], ["N", 0.6667, 0.1667, 0.1251], ["N", 0.8333, 0.5, 0.1251], ["N", 0.0, 0.8333, 0.1251], ["N", 1.0, 0.3333, 0.1251], ["Ga", 0.1667, 0.6667, 0.1671], ["Ga", 0.3333, 1.0, 0.1671], ["Ga", 0.1667, 0.1667, 0.1671], ["Ga", 0.3333, 0.5, 0.1671], ["Ga", 0.5, 0.8333, 0.1671], ["Ga", 0.5, 0.3333, 0.1671], ["Ga", 0.6667, 0.6667, 0.1671], ["Ga", 0.8333, 1.0, 0.1671], ["Ga", 0.6667, 0.1667, 0.1671], ["Ga", 0.8333, 0.5, 0.1671], ["Ga", 0.0, 0.8333, 0.1671], ["Ga", 1.0, 0.3333, 0.1671], ["N", 0.0, 0.5, 0.1808], ["N", 0.1667, 0.8333, 0.1808], ["N", 0.0, 0.0, 0.1808], ["N", 0.1667, 0.3333, 0.1808], ["N", 0.3333, 0.6667, 0.1808], ["N", 0.3333, 0.1667, 0.1808], ["N", 0.5, 0.5, 0.1808], ["N", 0.6667, 0.8333, 0.1808], ["N", 0.5, 0.0, 0.1808], ["N", 0.6667, 0.3333, 0.1808], ["N", 0.8333, 0.6667, 0.1808], ["N", 0.8333, 0.1667, 0.1808], ["Ga", 0.0, 0.5, 0.2228], ["Ga", 0.1667, 0.8333, 0.2228], ["Ga", 0.0, 0.0, 0.2228], ["Ga", 0.1667, 0.3333, 0.2228], ["Ga", 0.3333, 0.6667, 0.2228], ["Ga", 0.3333, 0.1667, 0.2228], ["Ga", 0.5, 0.5, 0.2228], ["Ga", 0.6667, 0.8333, 0.2228], ["Ga", 0.5, 0.0, 0.2228], ["Ga", 0.6667, 0.3333, 0.2228], ["Ga", 0.8333, 0.6667, 0.2228], ["Ga", 0.8333, 0.1667, 0.2228], ["N", 0.1667, 0.6667, 0.2365], ["N", 0.3333, 1.0, 0.2365], ["N", 0.1667, 0.1667, 0.2365], ["N", 0.3333, 0.5, 0.2365], ["N", 0.5, 0.8333, 0.2365], ["N", 0.5, 0.3333, 0.2365], ["N", 0.6667, 0.6667, 0.2365], ["N", 0.8333, 1.0, 0.2365], ["N", 0.6667, 0.1667, 0.2365], ["N", 0.8333, 0.5, 0.2365], ["N", 0.0, 0.8333, 0.2365], ["N", 1.0, 0.3333, 0.2365], ["H", 0.3333, 1.0, 0.2584], ["H", 0.1667, 0.1667, 0.2584], ["H", 0.3333, 0.5, 0.2584], ["H", 0.5, 0.8333, 0.2584], ["H", 0.6667, 0.6667, 0.2584], ["H", 0.6667, 0.1667, 0.2584], ["H", 0.8333, 0.5, 0.2584], ["H", 0.0, 0.8333, 0.2584], ["H", 1.0, 0.3333, 0.2584], ["N", 0.8846, 0.6572, 0.8535], ["O", 0.7365, 0.7058, 0.7059], ["Al", 0.5008, 0.8694, 0.729], ["O", 0.7416, 0.8571, 0.8568], ["Al", 0.7467, 0.4852, 0.8441], ["Al", 0.7251, 0.0884, 0.9277], ["Sc", 0.0204, 0.1938, 0.9369], ["O", 0.8343, 0.1663, 0.9595], ["O", 0.3833, 0.1983, 0.8463], ["O", 0.8337, 0.1657, 0.6422], ["Sc", 0.1404, 0.6674, 0.7772], ["Sc", 0.2466, 0.4766, 0.8967], ["N", 0.4889, 0.0195, 0.7415], ["Sc", 0.5083, 0.762, 0.9337], ["Sc", 0.66, 0.9794, 0.6614], ["O", 0.3655, 0.3919, 0.9098], ["Sc", 0.7457, 0.5761, 0.7827], ["Sc", 0.9794, 0.0265, 0.8822], ["O", 0.4788, 0.266, 0.7011], ["Sc", 0.8268, 0.8523, 0.9392], ["O", 0.3989, 0.704, 0.7451], ["Sc", 0.8263, 0.3303, 0.6649], ["Sc", 0.5008, 0.3127, 0.6584], ["N", 0.2785, 0.5526, 0.7965], ["Sc", 0.112, 0.1148, 0.7682], ["Sc", 0.9843, 0.7894, 0.8198], ["O", 0.9629, 0.9284, 0.7483], ["N", 0.0924, 0.4936, 0.7492], ["O", 0.6394, 0.6887, 0.9203], ["Sc", 0.0485, 0.7531, 0.8819], ["Al", 0.4874, 0.106, 0.7073], ["O", 0.1916, 0.3308, 0.9609], ["O", 0.0156, 0.5684, 0.9034], ["O", 0.3337, 0.1564, 0.6403], ["O", 0.3129, 0.454, 0.6973], ["O", 0.1317, 0.1292, 0.9109], ["O", 0.6623, 0.4164, 0.8102], ["Sc", 0.8419, 0.4399, 0.9321], ["Al", 0.3818, 0.8454, 0.8861], ["O", 0.3385, 0.6972, 0.9616], ["O", 0.861, 0.684, 0.6435], ["O", 0.1528, 0.3269, 0.6408], ["Al", 0.7218, 0.8677, 0.8174], ["O", 0.9776, 0.4852, 0.6408], ["Sc", 0.1531, 0.9794, 0.9324], ["O", 0.2427, 0.8616, 0.9041], ["O", 0.3375, 0.988, 0.6871], ["O", 0.2369, 0.0778, 0.7397], ["O", 0.5069, 0.8521, 0.6917], ["O", 0.6913, 0.8358, 0.6415], ["O", 0.0538, 0.2429, 0.7886], ["O", 0.844, 0.0283, 0.9147], ["O", 0.3204, 0.4707, 0.8578], ["O", 0.6786, 0.9324, 0.743], ["O", 0.7955, 0.0526, 0.8103], ["Sc", 0.0097, 0.1704, 0.6675], ["Sc", 0.8995, 0.415, 0.733], ["Al", 0.0938, 0.9017, 0.7291], ["O", 0.1262, 0.913, 0.851], ["Sc", 0.0229, 0.6587, 0.6646], ["O", 0.6839, 0.3983, 0.9609], ["Sc", 0.7502, 0.7998, 0.7434], ["O", 0.799, 0.6842, 0.9633], ["Al", 0.1664, 0.406, 0.7722], ["O", 0.0103, 0.5265, 0.9605], ["O", 0.3284, 0.6774, 0.9071], ["O", 0.9612, 0.6371, 0.7949], ["O", 0.2841, 0.8365, 0.8001], ["O", 0.6574, 0.1497, 0.6906], ["Al", 0.8504, 0.6377, 0.71], ["O", 0.1635, 0.8178, 0.7504], ["O", 0.1757, 0.83, 0.6416], ["Sc", 0.9794, 0.212, 0.828], ["O", 0.0933, 0.1367, 0.8461], ["N", 0.5471, 0.8249, 0.8034], ["O", 0.5214, 0.0908, 0.7991], ["O", 0.4819, 0.4708, 0.6416], ["Al", 0.4571, 0.6677, 0.7799], ["Sc", 0.8379, 0.8265, 0.6678], ["Sc", 0.6574, 0.0551, 0.7776], ["O", 0.0056, 0.0037, 0.9606], ["Sc", 0.7455, 0.6771, 0.8832], ["O", 0.7424, 0.3282, 0.8544], ["N", 0.5636, 0.9412, 0.9093], ["O", 0.8656, 0.5005, 0.6929], ["Sc", 0.3043, 0.2737, 0.7157], ["N", 0.0106, 0.8076, 0.6952], ["O", 0.4931, 0.9722, 0.8543], ["Al", 0.659, 0.5447, 0.9434], ["O", 0.5035, 0.9717, 0.6391], ["O", 0.4901, 0.4803, 0.9611], ["O", 0.064, 0.4196, 0.8448], ["Sc", 0.3304, 0.9915, 0.7701], ["O", 0.6676, 0.3259, 0.6408], ["O", 0.7948, 0.2269, 0.7522], ["Sc", 0.345, 0.827, 0.6651], ["O", 0.1552, 0.1469, 0.6894], ["Sc", 0.679, 0.9929, 0.8706], ["Sc", 0.242, 0.5696, 0.7173], ["Sc", 0.7864, 0.1183, 0.7166], ["O", 0.3217, 0.1689, 0.9577], ["O", 0.0583, 0.341, 0.9077], ["O", 0.6074, 0.4999, 0.8611], ["Sc", 0.4161, 0.3701, 0.8689], ["O", 0.8135, 0.7868, 0.8022], ["O", 0.7391, 0.5251, 0.9123], ["O", 0.1897, 0.6585, 0.6875], ["O", 0.8696, 0.1556, 0.8659], ["Sc", 0.1829, 0.0005, 0.6663], ["O", 0.0057, 0.9989, 0.6436], ["O", 0.3434, 0.6679, 0.6396], ["Sc", 0.173, 0.6836, 0.9365], ["O", 0.6655, 0.8648, 0.9626], ["N", 0.9528, 0.844, 0.9051], ["O", 0.7745, 0.2552, 0.9122], ["Sc", 0.9174, 0.3522, 0.8783], ["O", 0.9412, 0.292, 0.6976], ["O", 0.8217, 0.5588, 0.7444], ["O", 0.3102, 0.7183, 0.8511], ["O", 0.1924, 0.0458, 0.798], ["O", 0.2399, 0.3214, 0.7515], ["O", 0.5986, 0.6351, 0.7676], ["Al", 0.4157, 0.85, 0.8237], ["Sc", 0.563, 0.2116, 0.8313], ["Al", 0.3401, 0.3305, 0.9455], ["O", 0.8316, 0.0038, 0.688], ["Al", 0.2428, 0.5441, 0.8349], ["O", 0.1609, 0.8371, 0.9599], ["Sc", 0.3227, 0.494, 0.6559], ["Al", 0.21, 0.0789, 0.8352]]}, "structure_after_r2scan": {"lattice_angstrom": [[9.567, 5.524, 0.0], [-9.567, 5.524, 0.0], [0.0, 0.0, 46.633]], "sites_fractional": [["Ga", 0.997, 0.4928, 0.6013], ["Ga", 0.166, 0.828, 0.6012], ["Ga", 0.9981, 0.994, 0.6028], ["Ga", 0.1611, 0.3256, 0.601], ["Ga", 0.3346, 0.6646, 0.6], ["Ga", 0.3301, 0.1591, 0.6008], ["Ga", 0.4986, 0.493, 0.6016], ["Ga", 0.6662, 0.8265, 0.6017], ["Ga", 0.4991, 0.9936, 0.6006], ["Ga", 0.6674, 0.3287, 0.6007], ["Ga", 0.8343, 0.6622, 0.6034], ["Ga", 0.8318, 0.1614, 0.6015], ["N", 0.1644, 0.6608, 0.5878], ["N", 0.3323, 0.994, 0.5875], ["N", 0.1638, 0.1604, 0.588], ["N", 0.3313, 0.4933, 0.588], ["N", 0.5023, 0.8285, 0.5867], ["N", 0.4986, 0.327, 0.5878], ["N", 0.6661, 0.6594, 0.5887], ["N", 0.8335, 0.9956, 0.5881], ["N", 0.6661, 0.1618, 0.5876], ["N", 0.832, 0.497, 0.5877], ["N", 0.9997, 0.8297, 0.5883], ["N", 0.9968, 0.3275, 0.5874], ["Ga", 0.1661, 0.666, 0.546], ["Ga", 0.3332, 0.9991, 0.5459], ["Ga", 0.1658, 0.1655, 0.5462], ["Ga", 0.3331, 0.499, 0.5461], ["Ga", 0.5009, 0.8329, 0.5456], ["Ga", 0.4999, 0.3327, 0.546], ["Ga", 0.667, 0.6658, 0.5466], ["Ga", 0.8337, 0.9997, 0.5464], ["Ga", 0.6668, 0.1661, 0.546], ["Ga", 0.8333, 0.5004, 0.5462], ["Ga", 0.9997, 0.833, 0.5465], ["Ga", 0.9994, 0.3327, 0.5459], ["N", 0.0, 0.5, 0.5323], ["N", 0.1667, 0.8333, 0.5323], ["N", 0.0, 0.0, 0.5323], ["N", 0.1667, 0.3333, 0.5323], ["N", 0.3333, 0.6667, 0.5323], ["N", 0.3333, 0.1667, 0.5323], ["N", 0.5, 0.5, 0.5323], ["N", 0.6667, 0.8333, 0.5323], ["N", 0.5, 0.0, 0.5323], ["N", 0.6667, 0.3333, 0.5323], ["N", 0.8333, 0.6667, 0.5323], ["N", 0.8333, 0.1667, 0.5323], ["Ga", 0.0, 0.5, 0.4903], ["Ga", 0.1667, 0.8333, 0.4903], ["Ga", 0.0, 0.0, 0.4903], ["Ga", 0.1667, 0.3333, 0.4903], ["Ga", 0.3333, 0.6667, 0.4903], ["Ga", 0.3333, 0.1667, 0.4903], ["Ga", 0.5, 0.5, 0.4903], ["Ga", 0.6667, 0.8333, 0.4903], ["Ga", 0.5, 0.0, 0.4903], ["Ga", 0.6667, 0.3333, 0.4903], ["Ga", 0.8333, 0.6667, 0.4903], ["Ga", 0.8333, 0.1667, 0.4903], ["N", 0.1667, 0.6667, 0.4766], ["N", 0.3333, 1.0, 0.4766], ["N", 0.1667, 0.1667, 0.4766], ["N", 0.3333, 0.5, 0.4766], ["N", 0.5, 0.8333, 0.4766], ["N", 0.5, 0.3333, 0.4766], ["N", 0.6667, 0.6667, 0.4766], ["N", 0.8333, 1.0, 0.4766], ["N", 0.6667, 0.1667, 0.4766], ["N", 0.8333, 0.5, 0.4766], ["N", 0.0, 0.8333, 0.4766], ["N", 1.0, 0.3333, 0.4766], ["Ga", 0.1667, 0.6667, 0.4346], ["Ga", 0.3333, 1.0, 0.4346], ["Ga", 0.1667, 0.1667, 0.4346], ["Ga", 0.3333, 0.5, 0.4346], ["Ga", 0.5, 0.8333, 0.4346], ["Ga", 0.5, 0.3333, 0.4346], ["Ga", 0.6667, 0.6667, 0.4346], ["Ga", 0.8333, 1.0, 0.4346], ["Ga", 0.6667, 0.1667, 0.4346], ["Ga", 0.8333, 0.5, 0.4346], ["Ga", 0.0, 0.8333, 0.4346], ["Ga", 1.0, 0.3333, 0.4346], ["N", 0.0, 0.5, 0.4209], ["N", 0.1667, 0.8333, 0.4209], ["N", 0.0, 0.0, 0.4209], ["N", 0.1667, 0.3333, 0.4209], ["N", 0.3333, 0.6667, 0.4209], ["N", 0.3333, 0.1667, 0.4209], ["N", 0.5, 0.5, 0.4209], ["N", 0.6667, 0.8333, 0.4209], ["N", 0.5, 0.0, 0.4209], ["N", 0.6667, 0.3333, 0.4209], ["N", 0.8333, 0.6667, 0.4209], ["N", 0.8333, 0.1667, 0.4209], ["Ga", 0.0, 0.5, 0.3789], ["Ga", 0.1667, 0.8333, 0.3789], ["Ga", 0.0, 0.0, 0.3789], ["Ga", 0.1667, 0.3333, 0.3789], ["Ga", 0.3333, 0.6667, 0.3789], ["Ga", 0.3333, 0.1667, 0.3789], ["Ga", 0.5, 0.5, 0.3789], ["Ga", 0.6667, 0.8333, 0.3789], ["Ga", 0.5, 0.0, 0.3789], ["Ga", 0.6667, 0.3333, 0.3789], ["Ga", 0.8333, 0.6667, 0.3789], ["Ga", 0.8333, 0.1667, 0.3789], ["N", 0.1667, 0.6667, 0.3652], ["N", 0.3333, 1.0, 0.3652], ["N", 0.1667, 0.1667, 0.3652], ["N", 0.3333, 0.5, 0.3652], ["N", 0.5, 0.8333, 0.3652], ["N", 0.5, 0.3333, 0.3652], ["N", 0.6667, 0.6667, 0.3652], ["N", 0.8333, 1.0, 0.3652], ["N", 0.6667, 0.1667, 0.3652], ["N", 0.8333, 0.5, 0.3652], ["N", 0.0, 0.8333, 0.3652], ["N", 1.0, 0.3333, 0.3652], ["H", 0.3333, 1.0, 0.3433], ["H", 0.1667, 0.1667, 0.3433], ["H", 0.3333, 0.5, 0.3433], ["H", 0.5, 0.8333, 0.3433], ["H", 0.6667, 0.6667, 0.3433], ["H", 0.6667, 0.1667, 0.3433], ["H", 0.8333, 0.5, 0.3433], ["H", 0.0, 0.8333, 0.3433], ["H", 1.0, 0.3333, 0.3433], ["Ga", 0.0019, 0.5067, 0.9999], ["Ga", 0.1637, 0.8356, 0.9998], ["Ga", 0.0038, 0.0059, 0.9998], ["Ga", 0.1686, 0.3384, 0.0002], ["Ga", 0.3334, 0.6724, 0.0009], ["Ga", 0.3343, 0.1737, 0.997], ["Ga", 0.5006, 0.5044, 0.0014], ["Ga", 0.6693, 0.8406, 0.0014], ["Ga", 0.5008, 0.0045, 0.0067], ["Ga", 0.6704, 0.3477, 0.9981], ["Ga", 0.8337, 0.6729, 0.0011], ["Ga", 0.836, 0.1703, 0.9983], ["N", 0.1681, 0.6727, 0.0145], ["N", 0.3335, 0.0067, 0.0126], ["N", 0.1702, 0.1717, 0.0136], ["N", 0.3342, 0.5054, 0.0139], ["N", 0.5014, 0.8386, 0.0152], ["N", 0.4996, 0.3353, 0.0134], ["N", 0.6644, 0.6711, 0.0148], ["N", 0.8376, 0.0071, 0.014], ["N", 0.6692, 0.1753, 0.0119], ["N", 0.8364, 0.507, 0.0144], ["N", 0.0008, 0.8389, 0.0143], ["N", 0.001, 0.3374, 0.013], ["Ga", 0.1663, 0.6672, 0.0557], ["Ga", 0.3313, 0.0011, 0.0557], ["Ga", 0.1672, 0.1672, 0.0552], ["Ga", 0.3333, 0.5003, 0.0557], ["Ga", 0.5001, 0.8323, 0.0568], ["Ga", 0.4997, 0.3328, 0.0551], ["Ga", 0.6664, 0.6669, 0.0561], ["Ga", 0.8347, 0.0014, 0.0555], ["Ga", 0.6694, 0.1702, 0.0555], ["Ga", 0.8341, 0.5012, 0.0556], ["Ga", 0.9997, 0.834, 0.0557], ["Ga", 0.0005, 0.3341, 0.055], ["N", 0.0, 0.5, 0.0694], ["N", 0.1667, 0.8333, 0.0694], ["N", 0.0, 0.0, 0.0694], ["N", 0.1667, 0.3333, 0.0694], ["N", 0.3333, 0.6667, 0.0694], ["N", 0.3333, 0.1667, 0.0694], ["N", 0.5, 0.5, 0.0694], ["N", 0.6667, 0.8333, 0.0694], ["N", 0.5, 0.0, 0.0694], ["N", 0.6667, 0.3333, 0.0694], ["N", 0.8333, 0.6667, 0.0694], ["N", 0.8333, 0.1667, 0.0694], ["Ga", 0.0, 0.5, 0.1114], ["Ga", 0.1667, 0.8333, 0.1114], ["Ga", 0.0, 0.0, 0.1114], ["Ga", 0.1667, 0.3333, 0.1114], ["Ga", 0.3333, 0.6667, 0.1114], ["Ga", 0.3333, 0.1667, 0.1114], ["Ga", 0.5, 0.5, 0.1114], ["Ga", 0.6667, 0.8333, 0.1114], ["Ga", 0.5, 0.0, 0.1114], ["Ga", 0.6667, 0.3333, 0.1114], ["Ga", 0.8333, 0.6667, 0.1114], ["Ga", 0.8333, 0.1667, 0.1114], ["N", 0.1667, 0.6667, 0.1251], ["N", 0.3333, 1.0, 0.1251], ["N", 0.1667, 0.1667, 0.1251], ["N", 0.3333, 0.5, 0.1251], ["N", 0.5, 0.8333, 0.1251], ["N", 0.5, 0.3333, 0.1251], ["N", 0.6667, 0.6667, 0.1251], ["N", 0.8333, 1.0, 0.1251], ["N", 0.6667, 0.1667, 0.1251], ["N", 0.8333, 0.5, 0.1251], ["N", 0.0, 0.8333, 0.1251], ["N", 1.0, 0.3333, 0.1251], ["Ga", 0.1667, 0.6667, 0.1671], ["Ga", 0.3333, 1.0, 0.1671], ["Ga", 0.1667, 0.1667, 0.1671], ["Ga", 0.3333, 0.5, 0.1671], ["Ga", 0.5, 0.8333, 0.1671], ["Ga", 0.5, 0.3333, 0.1671], ["Ga", 0.6667, 0.6667, 0.1671], ["Ga", 0.8333, 1.0, 0.1671], ["Ga", 0.6667, 0.1667, 0.1671], ["Ga", 0.8333, 0.5, 0.1671], ["Ga", 0.0, 0.8333, 0.1671], ["Ga", 1.0, 0.3333, 0.1671], ["N", 0.0, 0.5, 0.1808], ["N", 0.1667, 0.8333, 0.1808], ["N", 0.0, 0.0, 0.1808], ["N", 0.1667, 0.3333, 0.1808], ["N", 0.3333, 0.6667, 0.1808], ["N", 0.3333, 0.1667, 0.1808], ["N", 0.5, 0.5, 0.1808], ["N", 0.6667, 0.8333, 0.1808], ["N", 0.5, 0.0, 0.1808], ["N", 0.6667, 0.3333, 0.1808], ["N", 0.8333, 0.6667, 0.1808], ["N", 0.8333, 0.1667, 0.1808], ["Ga", 0.0, 0.5, 0.2228], ["Ga", 0.1667, 0.8333, 0.2228], ["Ga", 0.0, 0.0, 0.2228], ["Ga", 0.1667, 0.3333, 0.2228], ["Ga", 0.3333, 0.6667, 0.2228], ["Ga", 0.3333, 0.1667, 0.2228], ["Ga", 0.5, 0.5, 0.2228], ["Ga", 0.6667, 0.8333, 0.2228], ["Ga", 0.5, 0.0, 0.2228], ["Ga", 0.6667, 0.3333, 0.2228], ["Ga", 0.8333, 0.6667, 0.2228], ["Ga", 0.8333, 0.1667, 0.2228], ["N", 0.1667, 0.6667, 0.2365], ["N", 0.3333, 1.0, 0.2365], ["N", 0.1667, 0.1667, 0.2365], ["N", 0.3333, 0.5, 0.2365], ["N", 0.5, 0.8333, 0.2365], ["N", 0.5, 0.3333, 0.2365], ["N", 0.6667, 0.6667, 0.2365], ["N", 0.8333, 1.0, 0.2365], ["N", 0.6667, 0.1667, 0.2365], ["N", 0.8333, 0.5, 0.2365], ["N", 0.0, 0.8333, 0.2365], ["N", 1.0, 0.3333, 0.2365], ["H", 0.3333, 1.0, 0.2584], ["H", 0.1667, 0.1667, 0.2584], ["H", 0.3333, 0.5, 0.2584], ["H", 0.5, 0.8333, 0.2584], ["H", 0.6667, 0.6667, 0.2584], ["H", 0.6667, 0.1667, 0.2584], ["H", 0.8333, 0.5, 0.2584], ["H", 0.0, 0.8333, 0.2584], ["H", 1.0, 0.3333, 0.2584], ["N", 0.8798, 0.6452, 0.8554], ["O", 0.7281, 0.6949, 0.7035], ["Al", 0.4933, 0.8576, 0.7292], ["O", 0.7259, 0.8364, 0.8582], ["Al", 0.7331, 0.4792, 0.8453], ["Al", 0.7328, 0.0994, 0.9279], ["Sc", 0.0293, 0.2152, 0.933], ["O", 0.8429, 0.1791, 0.959], ["O", 0.369, 0.1862, 0.8474], ["O", 0.8281, 0.1578, 0.6418], ["Sc", 0.1291, 0.6448, 0.7777], ["Sc", 0.2427, 0.5086, 0.8884], ["N", 0.4799, 0.0064, 0.7418], ["Sc", 0.5097, 0.759, 0.9351], ["Sc", 0.6543, 0.9719, 0.6617], ["O", 0.3583, 0.4196, 0.9099], ["Sc", 0.7434, 0.5753, 0.7821], ["Sc", 0.9722, 0.0233, 0.8824], ["O", 0.473, 0.2544, 0.7011], ["Sc", 0.831, 0.8595, 0.9393], ["O", 0.3922, 0.6928, 0.7452], ["Sc", 0.8198, 0.3214, 0.6645], ["Sc", 0.4952, 0.3056, 0.6588], ["N", 0.2602, 0.5145, 0.7924], ["Sc", 0.1033, 0.0905, 0.7671], ["Sc", 0.9772, 0.7713, 0.821], ["O", 0.952, 0.902, 0.7482], ["N", 0.0782, 0.4753, 0.7474], ["O", 0.6441, 0.6943, 0.9206], ["Sc", 0.0499, 0.7548, 0.883], ["Al", 0.4799, 0.0946, 0.7077], ["O", 0.1885, 0.339, 0.9605], ["O", 0.0316, 0.5883, 0.9064], ["O", 0.3296, 0.1496, 0.6404], ["O", 0.3058, 0.4419, 0.6975], ["O", 0.136, 0.1386, 0.909], ["O", 0.6506, 0.4211, 0.8103], ["Sc", 0.8535, 0.4478, 0.9309], ["Al", 0.3934, 0.878, 0.895], ["O", 0.342, 0.6977, 0.9624], ["O", 0.8583, 0.6787, 0.6426], ["O", 0.1493, 0.3225, 0.6407], ["Al", 0.6967, 0.8341, 0.8183], ["O", 0.9708, 0.4759, 0.6403], ["Sc", 0.1583, 0.9917, 0.9324], ["O", 0.2458, 0.8862, 0.9071], ["O", 0.332, 0.978, 0.687], ["O", 0.2271, 0.0564, 0.7385], ["O", 0.5001, 0.8417, 0.6918], ["O", 0.6881, 0.8317, 0.6409], ["O", 0.0242, 0.2075, 0.7845], ["O", 0.8477, 0.0362, 0.9149], ["O", 0.2865, 0.4188, 0.8543], ["O", 0.672, 0.9252, 0.7428], ["O", 0.763, 0.0157, 0.8083], ["Sc", 0.0047, 0.1648, 0.6676], ["Sc", 0.8872, 0.4074, 0.732], ["Al", 0.087, 0.8801, 0.7293], ["O", 0.1356, 0.8913, 0.8493], ["Sc", 0.0184, 0.6496, 0.6643], ["O", 0.6907, 0.403, 0.9607], ["Sc", 0.7398, 0.7892, 0.7411], ["O", 0.8052, 0.6898, 0.9632], ["Al", 0.1399, 0.3733, 0.7691], ["O", 0.0143, 0.5283, 0.9612], ["O", 0.3357, 0.7007, 0.9075], ["O", 0.9506, 0.622, 0.7948], ["O", 0.2761, 0.809, 0.8015], ["O", 0.6508, 0.1389, 0.6906], ["Al", 0.8426, 0.6292, 0.7088], ["O", 0.1562, 0.7967, 0.7508], ["O", 0.1711, 0.8225, 0.6413], ["Sc", 0.9488, 0.1665, 0.824], ["O", 0.0619, 0.0889, 0.8424], ["N", 0.516, 0.7722, 0.8085], ["O", 0.5124, 0.0894, 0.7982], ["O", 0.4742, 0.4625, 0.6415], ["Al", 0.4425, 0.642, 0.7797], ["Sc", 0.8329, 0.8191, 0.6671], ["Sc", 0.6466, 0.0532, 0.7762], ["O", 0.0098, 0.0104, 0.9601], ["Sc", 0.74, 0.6723, 0.8837], ["O", 0.7226, 0.3156, 0.8525], ["N", 0.5676, 0.9552, 0.9131], ["O", 0.8565, 0.4917, 0.6917], ["Sc", 0.2961, 0.259, 0.7154], ["N", 0.0057, 0.7959, 0.6945], ["O", 0.4571, 0.9088, 0.8585], ["Al", 0.6659, 0.5482, 0.9439], ["O", 0.4994, 0.9655, 0.639], ["O", 0.4956, 0.4904, 0.961], ["O", 0.0268, 0.3696, 0.8369], ["Sc", 0.3208, 0.9689, 0.772], ["O", 0.6604, 0.3186, 0.6405], ["O", 0.7817, 0.2197, 0.7516], ["Sc", 0.3399, 0.8185, 0.6651], ["O", 0.1485, 0.1376, 0.6886], ["Sc", 0.6593, 0.9653, 0.8714], ["Sc", 0.2355, 0.5596, 0.7174], ["Sc", 0.7821, 0.1106, 0.7166], ["O", 0.3241, 0.1856, 0.9567], ["O", 0.0616, 0.3521, 0.9015], ["O", 0.5933, 0.4888, 0.8629], ["Sc", 0.3992, 0.3542, 0.8722], ["O", 0.8029, 0.7663, 0.8044], ["O", 0.7428, 0.5274, 0.9127], ["O", 0.1851, 0.6455, 0.6864], ["O", 0.8454, 0.1297, 0.8635], ["Sc", 0.1771, 0.9917, 0.6665], ["O", 0.0019, 0.9934, 0.6432], ["O", 0.3412, 0.6623, 0.6391], ["Sc", 0.1756, 0.6913, 0.9387], ["O", 0.6683, 0.8679, 0.963], ["N", 0.9529, 0.8504, 0.9046], ["O", 0.7831, 0.2621, 0.9108], ["Sc", 0.8975, 0.3248, 0.8729], ["O", 0.9332, 0.282, 0.6966], ["O", 0.8152, 0.5528, 0.7431], ["O", 0.2558, 0.6353, 0.8497], ["O", 0.1957, 0.0345, 0.7973], ["O", 0.2213, 0.2933, 0.7503], ["O", 0.5953, 0.6292, 0.7657], ["Al", 0.3781, 0.7845, 0.8284], ["Sc", 0.5481, 0.2238, 0.8272], ["Al", 0.3407, 0.3498, 0.9446], ["O", 0.8267, 0.9955, 0.6879], ["Al", 0.2088, 0.4822, 0.8294], ["O", 0.1632, 0.8454, 0.9609], ["Sc", 0.3178, 0.4891, 0.6566], ["Al", 0.2023, 0.0584, 0.8349]]}, "definitions": "The barrier for holes is the channel's valence edge less the insulator's, and that for electrons is the insulator's conduction edge less the channel's. By our own rule, the glass's valence edge passes over one filled level for every 20 anions, which in oxides usually puts it 0.2 to 0.7 eV under the highest, and with nitrogen can put it further. Its conduction edge passes over up to as many empty levels that are spread over fewer than ten atoms.", "run_times": ["r²SCAN and HSE06 on the channel's crystal (4 atoms): 11 s on 16 vCPUs (Intel Xeon).", "melt, quench and vibrations of the glass with PET-MAD, 6 runs (114 atoms): 1,691 to 1,789 s each on 4 vCPUs (AMD EPYC).", "r²SCAN relaxation of the glass in the DFT code, 6 runs (114 atoms): 129 to 417 s each on 16 vCPUs (AMD EPYC, Intel Xeon).", "levels of the glass in the DFT code, once with HSE06 and twice with dielectric-dependent PBE0, 6 runs (114 atoms): 328 to 854 s each on 16 vCPUs (Intel Xeon).", "melt and quench of the insulator on the channel with PET-MAD, 10 runs (298 atoms): 1,222 to 1,636 s each on 16 vCPUs (AMD EPYC).", "r²SCAN relaxation of the stack in the DFT code, 10 runs (388 atoms): 391 to 785 s each on 16 vCPUs (AMD EPYC, Intel Xeon)."]}